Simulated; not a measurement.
{"formula": "Hg2GePo4", "space_group": "I-4", "property": "relaxed structure and formation energy", "method": {"name": "r²SCAN+rVV10", "program": "our DFT code", "known_error": "On compounds with a large volume per atom in our tests, it missed measured formation enthalpies by 0.06 eV per atom and volumes by 1.7% on average."}, "notes": ["A learned potential took the relaxation's first steps, and DFT finished it. No distortion of lower symmetry was looked for, except any that an order of spins or orbitals brings, so the crystal may be unstable against one.", "The values with spin–orbit coupling rest on a further run, with no atom moved. All the others leave it out. In our tests on six compounds, our DFT code and VASP differed by 0.01 eV per atom on average in the coupling's effect on the formation energy.", "The hull is built from a list of measured and predicted phases of these elements, in the same method. Most of those were relaxed by a learned potential and then loosely by DFT, which in a few left the potential's cell as it was.", "Without spin–orbit coupling, which lowers free atoms of Tl, Pb, Bi and Po, the cohesive energy is too high.", "The density takes Po's mass number as 209.", "A label such as Hg1 counts that element's sites, in the structure's order.", "Our list of phases has no other structure of this formula, so none was compared.", "Nearly all the compounds of Po from which the hull is built are copies of like elements' compounds, so a missing competing phase is likelier than usual.", "Polonium has no stable isotope, so this crystal is radioactive."], "caution": "Some of these results are doubtful; see the notes after them.", "values": {"formation_energy_eV_per_atom": -0.008, "energy_above_hull_meV_per_atom": 25, "cohesive_energy_eV_per_atom": 2.2, "band_gap_eV": 0.0, "states_at_fermi_level_per_eV_per_atom": 0.007, "unenhanced_sommerfeld_coefficient_mJ_per_K2_per_mol_of_atoms": 0.017, "density_g_per_cm3": 8.84, "volume_Å3_per_atom": 35.16, "magnetic_order": "none", "formation_energy_with_spin_orbit_eV_per_atom": 0.022, "band_gap_with_spin_orbit_eV": 0.0, "states_at_fermi_level_with_spin_orbit_per_eV_per_atom": 0.07, "dimensions_of_bonding": 3, "is_polar": false, "nearest_neighbours_Å": {"Ge–Po": 2.71, "Hg–Po": 2.92}, "neighbours": {"Hg1": "4 Po at 2.94 Å [tetrahedron]", "Hg2": "4 Po at 2.92 Å [tetrahedron, angles 103 to 123°]", "Ge": "4 Po at 2.71 Å [tetrahedron, angles 102 to 113°]", "Po": "1 Ge at 2.71 Å and 2 Hg at 2.92 and 2.94 Å"}, "shortest_distances_of_other_pairs_Å": {"Po–Po": 3.8}, "lowest_mixture_of_other_formulas": [{"formula": "HgPo", "space_group": "P3_121", "share_of_atoms": 0.571, "formation_energy_eV_per_atom": -0.047, "structure_is_by_analogy": true}, {"formula": "Po", "space_group": "P3_221", "share_of_atoms": 0.286, "formation_energy_eV_per_atom": -0.024, "lies_below_the_elements_reference": true, "structure_is_by_analogy": true}, {"formula": "Ge", "share_of_atoms": 0.143}], "energy_above_that_mixture_meV_per_atom": 25}, "structure": {"cell": {"a": 6.307, "c": 12.375}, "sites": [["Hg", "2a", 0, 0, 0], ["Hg", "2c", 0, 0.5, 0.25], ["Ge", "2b", 0, 0, 0.5], ["Po", "8g", 0.1958, 0.2715, 0.6379]], "relaxed_in": "r²SCAN+rVV10", "before_relaxation": {"source": "a guess, made by putting other elements into another crystal's structure, with its cell estimated from like compounds, by learned potentials and a fit to DFT's volumes", "space_group": "I-4", "cell": {"a": 6.324, "c": 12.364}, "sites": [["Hg", "2a", 0, 0, 0], ["Hg", "2c", 0, 0.5, 0.25], ["Ge", "2b", 0, 0, 0.5], ["Po", "8g", 0.1887, 0.2714, 0.6381]]}}, "notes_on_the_results": {"notes": ["The states at the Fermi level are averaged over about 0.1 eV. The mesh of k-points doesn't resolve so few, so they and the Sommerfeld coefficient are only rough.", "The formation energy is relative to solid Hg, diamond Ge and simple cubic Po.", "The HgPo in the mixture lies 56 meV per atom below a measured form, which is in space group Fm-3m (COD 1523090).", "The relaxed crystal is itself among the listed phases, one built by analogy with a form of Hg₂GeSe₄.", "No moments survive from a start with parallel spins.", "It has no gap, as the valence and conduction bands overlap, by at least 0.03 eV.", "With spin–orbit coupling it has no gap, as the valence and conduction bands overlap by at least 0.12 eV. Without it there is none, as they overlap by at least 0.03 eV. The two overlaps come from different k-points, so a change in them needn't all be the coupling's.", "Its bands, in r²SCAN+rVV10, touch or overlap only slightly, and that functional can close a real gap."]}, "run_times": {"relaxation_and_ground_state": ["The learned potential PET-MAD, first guess at the structure, which DFT may not use (7 atoms): 19 s on 4 vCPUs (AMD EPYC).", "Our DFT code, r²SCAN+rVV10 single point, 3 runs (7 atoms): from 32 s (128 k-points, light settings) to 1.7 min (36 k-points, spin-polarised) on 4 vCPUs (Intel Xeon), summing to 3.9 min.", "Our DFT code, r²SCAN+rVV10 relaxation, 2 runs (7 atoms): 2.8 min (432 k-points, 6 steps) and 5.5 min (144 k-points, 23 steps) on 16 vCPUs (Intel Xeon).", "Our DFT code, r²SCAN+rVV10 single point with band energies, 2 runs (7 atoms, 200 k-points): 51 s (bands at 144 k-points) and 1.9 min (bands at 476 k-points) on 16 vCPUs (Intel Xeon).", "Our DFT code, r²SCAN+rVV10 single point with band energies, 2 runs (7 atoms, 200 k-points): 66 s (bands at 6 k-points) and 82 s (bands at 13 k-points) on 4 vCPUs (Intel Xeon).", "Our DFT code, r²SCAN+rVV10 single point with density of states (7 atoms, 75 k-points, 600-point k-mesh for the density of states): 33 s on 16 vCPUs (Intel Xeon).", "Our DFT code, r²SCAN+rVV10+SOC single point with density of states (7 atoms, 75 k-points, 600-point k-mesh for the density of states): 1.9 min on 16 vCPUs (Intel Xeon).", "Our DFT code, r²SCAN+rVV10+SOC single point with band energies (7 atoms, 75 k-points, bands at 9 k-points): 51 s on 16 vCPUs (Intel Xeon).", "Together these used 4.3 vCPU-hours."]}}